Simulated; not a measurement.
{"material": "Ag(111) on V₂C(111) (ζ-Fe₂N structure)", "family": "metal films on conducting carbides and nitrides", "design": {"metal": "Ag(111)", "substrate": "V2C(111)"}, "interface": "Ag(111) on V₂C(111) (ζ-Fe₂N structure)", "metal_structure": "fcc", "model": "A clean film on a clean face, at 0 K. It is strained to a common cell with at least six of its atoms to a layer, and never to a smaller one or a multiple of that, even where the two lattices match, so it usually meets the face at many different sites. The work of adhesion is the work to part them, or twice the metal's surface energy if that is less. The contact angle follows from it by the Young–Dupré equation.", "method": "r²SCAN+rVV10 with PAW at 450 eV, in the DFT code. The learned potential PET-MAD searched for the face's reconstruction and the film's placing, and DFT relaxed the lowest that it found, with the ceramic's lower half held and the film's outer layers rigid. There is no dipole correction. Each material's crystal and surface energy, and an insulator's band edges, were calculated once beforehand, and aren't among this design's timed runs.", "check_against_measurements": {"summary": "The work of adhesion was compared with published wetting, mostly read at second hand (Samsonov 1980, Xiao 1996, Nicholas 1998, Frage 2002, and others). Nearly all is of liquid drops, whose works were divided by 0.78, the median ratio of the liquids' measured tensions to the calculated surface energies. Only six pairs on these crystals were scored, too few for a verdict. Changes between Ag, Cu, Co and Ni on TiN were 0.89 J/m² off, against 1.68 for predicting none. The one change of substrate was 2.7 J/m² off, against a single doubtful angle for Co on ZrN, so the least change is supported only for a change of metal. On TiN and TiC, Ag, Cu, Co and Sn came out 0.5 to 1.2 J/m² too high. Pairs that reacted in the laboratory or were disputed were left out, though some are allowed here, such as Co on TiC. The angle was not scored, and the height is unchecked. Those six are all on the rock salt structure. Two that were found later, Cu on Mo₂C and Ag on Ti₂SnC, were missed by 0.1 and 0.2 J/m². The second was calculated to wet fully, so its value is just twice silver's surface energy. The other structures are unchecked, as are films of Sb, Bi and compounds.", "properties": {"work of adhesion": {"bar": "missed, with an error in a change of 1.30 J/m² where at most 0.45 was allowed, on 4 independent changes where 8 were needed", "least_change_taken_as_resolved": "1.5 J/m²"}}}, "work_of_adhesion_J_per_m2": 2.36, "work_to_part_J_per_m2": 2.36, "work_to_part_before_sides_relax_J_per_m2": 2.9, "work_to_part_by_PET_MAD_J_per_m2": 1.85, "given_back_as_sides_relax_J_per_m2": {"film": 0.45, "ceramic": 0.09}, "contact_angle_degrees": 25, "metal_surface_energy_J_per_m2": 1.24, "ceramic_surface_energy_mean_of_both_faces_J_per_m2": 3.33, "first_layer_above_highest_ceramic_atom_angstrom": 1.66, "first_layer_to_nearest_ceramic_atom": {"Ag–V": {"least_angstrom": 2.53, "mean_angstrom": 2.81, "film_atoms": 13, "film_atoms_near_the_least": 8, "near_means_within_angstrom": 0.35}, "Ag–C": {"least_angstrom": 2.23, "mean_angstrom": 2.99, "film_atoms": 13, "film_atoms_near_the_least": 5, "near_means_within_angstrom": 0.35}}, "in_the_top_angstrom_of_a_cell_of_the_bare_face": "3 V and 2 C", "area_angstrom2": 89.2, "film_principal_strains": [0.0195, -0.0642], "angle_as_laid_between_film_shortest_in_plane_bond_and_face_shortest_repeat_degrees": 10.1, "k_mesh": [4, 2, 1], "crystals": ["V₂C is indexed in Pbcn, with a = 4.503 Å, b = 5.727 Å, c = 4.994 Å, as DFT relaxed it. It started from the Crystallography Open Database's entry 1533881, which PET-MAD relaxed first."], "structure_relaxed_by_PET_MAD": {"cell_angstrom": [[-3.016, 6.632, 0.0], [-10.433, -6.632, 0.0], [0.0, 0.0, 28.323]], "elements": ["V", "V", "V", "V", "V", "V", "C", "C", "C", "C", "V", "V", "V", "V", "C", "C", "C", "C", "V", "V", "V", "V", "V", "V", "V", "V", "V", "V", "V", "V", "C", "C", "C", "C", "V", "V", "V", "V", "C", "C", "C", "C", "V", "V", "V", "V", "V", "V", "V", "V", "V", "V", "V", "V", "C", "C", "C", "C", "V", "V", "V", "V", "C", "C", "C", "C", "V", "V", "V", "V", "V", "V", "Ag", "Ag", "Ag", "Ag", "Ag", "Ag", "Ag", "Ag", "Ag", "Ag", "Ag", "Ag", "Ag", "Ag", "Ag", "Ag", "Ag", "Ag", "Ag", "Ag", "Ag", "Ag", "Ag", "Ag", "Ag", "Ag", "Ag", "Ag", "Ag", "Ag", "Ag", "Ag", "Ag", "Ag", "Ag", "Ag", "Ag", "Ag", "Ag", "Ag", "Ag", "Ag", "Ag", "Ag", "Ag", "Ag", "Ag", "Ag", "Ag", "Ag", "Ag", "Ag"], "positions_angstrom": [[-4.177, 0.775, 5.5], [-10.901, 0.775, 5.5], [-1.457, 0.414, 6.039], [-8.181, 0.414, 6.039], [-6.08, -1.429, 6.28], [-2.371, 5.203, 6.28], [-4.323, 5.074, 6.149], [-8.032, -1.559, 6.149], [-2.794, 1.931, 6.113], [-9.519, 1.931, 6.113], [-3.232, -1.666, 6.545], [-9.956, -1.666, 6.545], [-4.214, 3.2, 6.836], [-7.922, -3.432, 6.836], [-6.199, 3.021, 6.844], [-9.908, -3.612, 6.844], [-4.649, -0.273, 6.992], [-11.374, -0.273, 6.992], [-1.425, 2.971, 7.198], [-8.149, 2.971, 7.198], [-6.093, 1.109, 7.429], [-9.802, -5.524, 7.429], [-3.256, 0.838, 7.928], [-9.98, 0.838, 7.928], [-4.218, 5.711, 8.219], [-7.927, -0.921, 8.219], [-5.074, -1.198, 8.692], [-11.799, -1.198, 8.692], [-6.013, 3.531, 8.929], [-9.722, -3.101, 8.929], [-7.998, 3.458, 9.151], [-11.707, -3.174, 9.151], [-6.491, 0.142, 9.151], [-13.215, 0.142, 9.151], [-3.259, 3.301, 9.323], [-6.968, -3.331, 9.323], [-1.151, 1.537, 9.716], [-7.875, 1.538, 9.713], [-4.63, 4.67, 9.895], [-8.341, -1.955, 9.871], [-3.128, 1.362, 9.896], [-9.86, 1.371, 9.876], [-5.106, 1.262, 10.125], [-8.824, -5.351, 10.112], [-3.018, -0.613, 10.377], [-9.75, -0.599, 10.328], [-3.211, 5.764, 10.833], [-6.931, -0.872, 10.821], [-4.894, -2.628, 11.104], [-11.624, -2.599, 11.079], [-5.052, 3.73, 11.625], [-8.777, -2.892, 11.584], [-3.005, 1.852, 11.865], [-9.747, 1.847, 11.837], [-3.475, -1.544, 12.072], [-10.215, -1.499, 11.993], [-4.972, 1.789, 12.154], [-8.688, -4.819, 12.134], [-6.947, 1.626, 12.268], [-10.644, -4.993, 12.298], [-4.924, -0.194, 12.536], [-11.622, -0.132, 12.573], [-1.644, 2.991, 12.811], [-8.433, 2.933, 12.85], [-3.14, 6.365, 12.873], [-6.876, -0.272, 12.866], [-2.07, -0.385, 12.932], [-8.818, -0.37, 12.884], [-3.005, 4.406, 13.19], [-6.805, -2.249, 13.14], [-7.071, 4.043, 13.592], [-10.68, -2.502, 13.538], [-9.458, 3.002, 15.635], [-10.561, 7.648, 15.103], [-8.613, 5.673, 15.498], [-12.241, 2.44, 15.136], [-10.404, 0.364, 15.096], [-11.518, 5.01, 15.535], [-13.436, -0.009, 15.294], [-14.559, 4.595, 15.935], [-16.347, -0.497, 15.492], [-14.371, -2.557, 15.806], [-15.335, 2.076, 14.923], [-17.063, -3.198, 16.062], [-18.188, 1.75, 14.575], [-10.055, 5.069, 18.015], [-8.174, 2.97, 18.213], [-9.166, 7.628, 17.669], [-12.915, 4.539, 18.156], [-11.031, 2.485, 17.939], [-12.048, 7.093, 17.647], [-13.888, 2.027, 17.461], [-11.942, -0.044, 17.924], [-16.795, 1.534, 17.368], [-14.782, -0.502, 17.974], [-15.832, 3.958, 18.227], [-17.626, -1.031, 18.067], [-15.61, -3.136, 18.276], [-10.492, 6.642, 20.47], [-8.53, 4.602, 20.47], [-6.568, 2.561, 20.47], [-13.364, 6.132, 20.47], [-11.401, 4.091, 20.47], [-9.439, 2.051, 20.47], [-14.273, 3.581, 20.47], [-12.311, 1.54, 20.47], [-17.145, 3.071, 20.47], [-15.182, 1.03, 20.47], [-13.22, -1.01, 20.47], [-18.054, 0.52, 20.47], [-16.092, -1.52, 20.47], [-9.79, 3.581, 22.823], [-10.843, 8.173, 22.823], [-8.881, 6.132, 22.823], [-12.662, 3.071, 22.823], [-10.699, 1.03, 22.823], [-11.752, 5.622, 22.823], [-13.571, 0.52, 22.823], [-14.624, 5.112, 22.823], [-16.442, 0.01, 22.823], [-14.48, -2.031, 22.823], [-15.533, 2.561, 22.823], [-17.352, -2.541, 22.823], [-18.405, 2.051, 22.823]]}, "structure_relaxed_by_DFT": {"cell_angstrom": [[-3.016, 6.632, 0.0], [-10.433, -6.632, 0.0], [0.0, 0.0, 28.323]], "elements": ["V", "V", "V", "V", "V", "V", "C", "C", "C", "C", "V", "V", "V", "V", "C", "C", "C", "C", "V", "V", "V", "V", "V", "V", "V", "V", "V", "V", "V", "V", "C", "C", "C", "C", "V", "V", "V", "V", "C", "C", "C", "C", "V", "V", "V", "V", "V", "V", "V", "V", "V", "V", "V", "V", "C", "C", "C", "C", "V", "V", "V", "V", "C", "C", "C", "C", "V", "V", "V", "V", "V", "V", "Ag", "Ag", "Ag", "Ag", "Ag", "Ag", "Ag", "Ag", "Ag", "Ag", "Ag", "Ag", "Ag", "Ag", "Ag", "Ag", "Ag", "Ag", "Ag", "Ag", "Ag", "Ag", "Ag", "Ag", "Ag", "Ag", "Ag", "Ag", "Ag", "Ag", "Ag", "Ag", "Ag", "Ag", "Ag", "Ag", "Ag", "Ag", "Ag", "Ag", "Ag", "Ag", "Ag", "Ag", "Ag", "Ag", "Ag", "Ag", "Ag", "Ag", "Ag", "Ag"], "positions_angstrom": [[-4.177, 0.775, 5.5], [-10.901, 0.775, 5.5], [-1.457, 0.414, 6.039], [-8.181, 0.414, 6.039], [-6.08, -1.429, 6.28], [-2.371, 5.203, 6.28], [-4.323, 5.074, 6.149], [-8.032, -1.559, 6.149], [-2.794, 1.931, 6.113], [-9.519, 1.931, 6.113], [-3.232, -1.666, 6.545], [-9.956, -1.666, 6.545], [-4.214, 3.2, 6.836], [-7.922, -3.432, 6.836], [-6.199, 3.021, 6.844], [-9.908, -3.612, 6.844], [-4.649, -0.273, 6.992], [-11.374, -0.273, 6.992], [-1.425, 2.971, 7.198], [-8.149, 2.971, 7.198], [-6.093, 1.109, 7.429], [-9.802, -5.524, 7.429], [-3.256, 0.838, 7.928], [-9.98, 0.838, 7.928], [-4.218, 5.711, 8.219], [-7.927, -0.921, 8.219], [-5.074, -1.198, 8.692], [-11.799, -1.198, 8.692], [-6.013, 3.531, 8.929], [-9.722, -3.101, 8.929], [-7.998, 3.458, 9.151], [-11.707, -3.174, 9.151], [-6.491, 0.142, 9.151], [-13.215, 0.142, 9.151], [-3.259, 3.301, 9.323], [-6.968, -3.331, 9.323], [-1.148, 1.537, 9.692], [-7.872, 1.54, 9.699], [-4.631, 4.676, 9.885], [-8.336, -1.946, 9.874], [-3.121, 1.375, 9.887], [-9.843, 1.384, 9.884], [-5.105, 1.29, 10.072], [-8.813, -5.333, 10.05], [-3.022, -0.605, 10.351], [-9.747, -0.593, 10.326], [-3.2, 5.747, 10.798], [-6.905, -0.878, 10.807], [-4.867, -2.603, 11.079], [-11.595, -2.586, 11.06], [-5.055, 3.715, 11.605], [-8.763, -2.9, 11.58], [-2.993, 1.854, 11.842], [-9.738, 1.857, 11.847], [-3.464, -1.527, 12.05], [-10.202, -1.507, 12.008], [-4.97, 1.757, 12.101], [-8.698, -4.86, 12.063], [-6.949, 1.628, 12.239], [-10.66, -5.002, 12.225], [-4.908, -0.182, 12.562], [-11.614, -0.141, 12.567], [-1.629, 3.0, 12.784], [-8.406, 2.951, 12.826], [-3.126, 6.384, 12.836], [-6.855, -0.244, 12.883], [-2.046, -0.417, 12.893], [-8.793, -0.417, 12.88], [-2.984, 4.427, 13.098], [-6.746, -2.22, 13.108], [-7.049, 4.048, 13.561], [-10.688, -2.512, 13.554], [-9.322, 2.879, 15.49], [-10.413, 7.528, 15.102], [-8.608, 5.545, 15.506], [-11.748, 2.438, 14.239], [-10.282, 0.3, 15.09], [-11.52, 4.835, 15.49], [-13.393, 0.288, 15.099], [-14.734, 4.773, 15.78], [-16.465, -0.341, 15.361], [-14.446, -2.277, 15.636], [-15.502, 2.158, 14.802], [-17.024, -3.196, 15.977], [-18.271, 2.055, 14.355], [-10.088, 5.309, 17.915], [-8.202, 3.238, 18.066], [-9.132, 7.85, 17.726], [-12.961, 4.765, 17.986], [-11.033, 2.726, 17.759], [-12.029, 7.316, 17.618], [-13.748, 2.33, 17.005], [-11.935, 0.19, 17.788], [-16.799, 1.759, 17.256], [-14.744, -0.169, 17.781], [-15.822, 4.168, 18.089], [-17.594, -0.813, 17.946], [-15.574, -2.83, 18.126], [-10.499, 6.892, 20.294], [-8.537, 4.852, 20.294], [-6.574, 2.811, 20.294], [-13.371, 6.382, 20.294], [-11.408, 4.342, 20.294], [-9.446, 2.301, 20.294], [-14.28, 3.831, 20.294], [-12.318, 1.791, 20.294], [-17.152, 3.321, 20.294], [-15.189, 1.28, 20.294], [-13.227, -0.76, 20.294], [-18.061, 0.77, 20.294], [-16.098, -1.27, 20.294], [-9.797, 3.831, 22.647], [-10.85, 8.423, 22.647], [-8.888, 6.382, 22.647], [-12.668, 3.321, 22.647], [-10.706, 1.28, 22.647], [-11.759, 5.872, 22.647], [-13.578, 0.77, 22.647], [-14.631, 5.362, 22.647], [-16.449, 0.26, 22.647], [-14.487, -1.781, 22.647], [-15.54, 2.811, 22.647], [-17.359, -2.291, 22.647], [-18.412, 2.301, 22.647]]}, "run_times": ["search of a film's placings with PET-MAD (124 atoms): 114 s on 16 vCPUs (AMD EPYC).", "r²SCAN+rVV10 relaxation of a slab, 5 runs (52 to 124 atoms): 73 to 1,539 s each on 16 vCPUs (AMD EPYC, Intel Xeon)."]}